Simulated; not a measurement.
{"formula": "Sc2MgPt4Al", "space_group": "P4/mmm", "property": "relaxed structure and formation energy", "method": {"name": "r²SCAN", "program": "our DFT code", "known_error": "On alloys and other crystals with few anions or none in our tests, it missed measured formation enthalpies by 0.05 eV per atom and volumes by 1.5% on average. Its competing phases and elements may have used any of our builds. Put on one zero, their energies agreed within 0.13 meV per atom in nine of ten, but about one magnetic run in fifty ended in another state."}, "notes": ["DFT took every step of the relaxation. No distortion of lower symmetry was looked for, except any that an order of spins or orbitals brings, so the crystal may be unstable against one.", "The values with spin–orbit coupling rest on a further run, with no atom moved. All the others leave it out. In our tests on six compounds, our DFT code and VASP differed by 0.01 eV per atom on average in the coupling's effect on the formation energy.", "The hull is built from a list of measured and predicted phases of these elements, in the same method. Most of those were relaxed by a learned potential and then loosely by DFT, which in a few left the potential's cell as it was.", "In our tests the cohesive energies of 22 transition metals missed by 0.4 eV per atom on average, and a compound carries its elements' errors in proportion.", "The states at the Fermi level are averaged over about 0.1 eV.", "A label such as Sc1 counts that element's sites, in the structure's order.", "The formation energy is relative to hcp Sc (ferromagnetic in r²SCAN, unlike the real metal; the moments lower that metal by about 40 meV per Sc atom), hcp Mg, fcc Pt and fcc Al.", "Our list of phases has no other structure of this formula, so none was compared."], "caution": "Some of these results are doubtful; see the notes after them.", "structure": {"cell": {"a": 4.681, "c": 5.933}, "sites": [["Sc", "1a", 0, 0, 0], ["Sc", "1d", 0.5, 0.5, 0.5], ["Mg", "1b", 0, 0, 0.5], ["Pt", "4i", 0, 0.5, 0.2448], ["Al", "1c", 0.5, 0.5, 0]], "relaxed_in": "r²SCAN", "before_relaxation": {"source": "a calculated one from the Open Quantum Materials Database", "space_group": "P4/mmm", "cell": {"a": 4.542, "c": 6.444}, "sites": [["Sc", "1a", 0, 0, 0], ["Sc", "1d", 0.5, 0.5, 0.5], ["Mg", "1b", 0, 0, 0.5], ["Pt", "4i", 0, 0.5, 0.2426], ["Al", "1c", 0.5, 0.5, 0]]}}, "values": {"formation_energy_eV_per_atom": -1.163, "energy_above_hull_meV_per_atom": 38, "cohesive_energy_eV_per_atom": 5.67, "band_gap_eV": 0.0, "states_at_fermi_level_per_eV_per_atom": 0.35, "unenhanced_sommerfeld_coefficient_mJ_per_K2_per_mol_of_atoms": 0.82, "density_g_per_cm3": 11.77, "volume_Å3_per_atom": 16.25, "magnetic_order": "none", "formation_energy_with_spin_orbit_eV_per_atom": -1.134, "band_gap_with_spin_orbit_eV": 0.0, "states_at_fermi_level_with_spin_orbit_per_eV_per_atom": 0.36, "dimensions_of_bonding": 3, "is_polar": false, "nearest_neighbours_Å": {"Pt–Al": 2.75, "Sc–Pt": 2.75, "Mg–Pt": 2.79}, "neighbours": {"Sc1": "8 Pt at 2.75 Å and 2 Mg at 2.97 Å", "Sc2": "8 Pt at 2.79 Å and 2 Al at 2.97 Å", "Mg": "8 Pt at 2.79 Å and 2 Sc at 2.97 Å", "Pt": "4 Sc (2 at 2.75 and 2 at 2.79 Å), 2 Al at 2.75 Å, 2 Mg at 2.79 Å and 2 Pt at 2.91 and 3.03 Å", "Al": "8 Pt at 2.75 Å and 2 Sc at 2.97 Å"}, "lowest_mixture_of_other_formulas": [{"formula": "ScMgPt2", "space_group": "P4/mmm", "share_of_atoms": 0.5, "formation_energy_eV_per_atom": -1.14, "structure_is_from": "OQMD"}, {"formula": "ScPt3Al2", "space_group": "P6_3/mmc", "share_of_atoms": 0.375, "formation_energy_eV_per_atom": -1.243, "structure_is_by_analogy": true}, {"formula": "ScPt", "space_group": "Cmcm", "share_of_atoms": 0.125, "formation_energy_eV_per_atom": -1.32, "structure_is_from": "OQMD"}], "energy_above_that_mixture_meV_per_atom": 38}, "notes_on_the_results": {"notes": ["Started from a learned potential's guess instead, DFT relaxes the crystal into another form, which isn't clearly lower.", "The ScPt in the mixture lies 15 meV per atom below a measured form, which is in space group Pm-3m (COD 1523662).", "No lower state came from starting with parallel or opposed spins."]}, "run_times": {"relaxation_and_ground_state": ["The learned potential PET-MAD, first guess at the structure, which DFT may not use (8 atoms): 15 s on 4 vCPUs (AMD EPYC).", "Our DFT code, r²SCAN single point, 20 runs: from 7 s (8 atoms, 256 k-points, spin-polarised, light settings) to 27 s (16 atoms, 128 k-points, spin-polarised, light settings) on 4 vCPUs, summing to 4.4 min.", "Our DFT code, r²SCAN single point, 2 runs (16 atoms, 128 k-points, spin-polarised, light settings): 10 to 14 s each on 16 vCPUs (AMD EPYC).", "Our DFT code, r²SCAN relaxation, 3 runs (8 atoms): from 10 s (640 k-points, 7 steps) to 18 s (294 k-points, spin-polarised, 6 steps) on 16 vCPUs (AMD EPYC), summing to 40 s.", "Our DFT code, r²SCAN relaxation, 4 runs (8 atoms): from 6 s (108 k-points, 2 steps) to 18 s (288 k-points, 4 steps) on 4 vCPUs, summing to 49 s.", "Our DFT code, r²SCAN single point with band energies (8 atoms, 360 k-points, bands at 174 k-points): 12 s on 4 vCPUs (AMD EPYC).", "Our DFT code, r²SCAN single point with density of states (8 atoms, 180 k-points, 1,440-point k-mesh for the density of states): 11 s on 4 vCPUs (AMD EPYC).", "Our DFT code, r²SCAN+SOC single point with density of states (8 atoms, 180 k-points, 1,440-point k-mesh for the density of states): 18 s on 16 vCPUs (AMD EPYC).", "Together these used 45 vCPU-minutes."]}}